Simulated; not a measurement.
{"formula": "C6H6BBrO2", "space_group": "P-1", "property": "band gap", "method": {"name": "HSE06, without phonons or spin–orbit coupling, but for the values that name the coupling", "program": "dft", "known_error": "In our tests on crystals of molecules or rare-gas atoms, HSE06's gap was 2 to 4.6 eV narrower than our G₀W₀'s and 3.8 narrower than one measured band gap, though 0.3 above one edge of absorption."}, "notes": ["Coordinates of k are in the reciprocal axes of the conventional cell."], "values": {"band_gap_eV": 4.58, "gap_type": "direct", "valence_top_at": "zone-boundary point k = (0.5, −0.5, 0.5)", "conduction_bottom_at": "zone-boundary point k = (0.5, −0.5, 0.5)", "least_direct_gap_eV": 4.58, "band_gap_with_spin_orbit_eV": 4.58}, "structure": {"cell": {"a": 4.863, "b": 6.94, "c": 10.387, "alpha": 96.93, "beta": 90.74, "gamma": 96.29}, "sites": [["C", "2i", 0.0171, 0.3959, 0.3017], ["C", "2i", 0.0375, 0.7355, 0.1758], ["C", "2i", 0.1582, 0.4228, 0.864], ["C", "2i", 0.1628, 0.5888, 0.8016], ["C", "2i", 0.2159, 0.5572, 0.3362], ["C", "2i", 0.2283, 0.724, 0.2744], ["H", "2i", 0.041, 0.8658, 0.1275], ["H", "2i", 0.2355, 0.0835, 0.4957], ["H", "2i", 0.3021, 0.4166, 0.9433], ["H", "2i", 0.3648, 0.5496, 0.4137], ["H", "2i", 0.3947, 0.8499, 0.6083], ["H", "2i", 0.3876, 0.844, 0.3023], ["B", "2i", 0.0158, 0.2206, 0.3834], ["O", "2i", 0.2168, 0.896, 0.59], ["O", "2i", 0.2604, 0.1855, 0.4371], ["Br", "2i", 0.4172, 0.8084, 0.8725]], "relaxed_in": "r²SCAN+rVV10", "starting_structure": "a measured one from the Crystallography Open Database"}, "ground_state": {"method": "r²SCAN+rVV10", "program": "dft", "energy_above_hull_meV_per_atom": 187, "band_gap_eV": 3.84, "magnetic_order": "none"}, "notes_on_the_results": {"notes": ["The conduction bands are as low at a point near k = (−0.48, 0.41, 0.25), to within 0.01 eV.", "Spin–orbit coupling doesn't change the gap in r²SCAN on this structure, and so is taken not to change HSE06's.", "The remaining notes are on the crystal's structure and ground state.", "Its volume ends 7% smaller than in the measured structure from which it began. The calculation leaves out thermal and zero-point expansion."]}, "run_times": {"this_property": ["HSE06 single point with band energies (32 atoms, 18 k-points, bands at 8 k-points): 18 s on 16 vCPUs (AMD EPYC).", "r²SCAN single point, 2 runs (32 atoms): 6 s (30 k-points) and 13 s (120 k-points) on 16 vCPUs (AMD EPYC).", "r²SCAN single point with band energies, 2 runs (32 atoms, 30 k-points): 10 s (bands at 46 k-points) and 12 s (bands at 108 k-points) on 16 vCPUs (AMD EPYC).", "r²SCAN+SOC single point with band energies (32 atoms, 30 k-points, with a search for the band edges over many further k-points): 55 s on 16 vCPUs (Intel Xeon).", "Together these used 30 vCPU-minutes.", "Of these, the runs added for a study of the band edges with spin–orbit coupling (methods run: r²SCAN, r²SCAN+SOC) used 26 vCPU-minutes.", "A calculation may also rest on runs that weren't added for it."]}}